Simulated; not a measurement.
{"formula": "Sc6GeS3", "space_group": "P2_1/m", "property": "Bader charges", "method": {"name": "r²SCAN, with Bader's analysis of the density", "program": "our DFT code", "known_error": "In our tests on over 100 crystals, our DFT code's and VASP's mean charges of an element differed by 0.01 e in the median, and by about 0.3 e at most, in perchlorates, where our DFT code's match a calculation with all the electrons."}, "notes": ["Sites are numbered by element in the order of the structure's list, and are given only where an element's atoms differ by 0.05 e or more.", "A Bader charge is not an oxidation state: in a salt it's usually smaller, and in an alloy it also counts how the atoms share the space.", "Our own script averages the atoms' charges, and gives any maximum of the density on a bond between two like atoms of a non-metal or metalloid to those atoms.", "Electrons between the atoms, as in an electride, count as an atom's unless the density has a maximum there."], "values": {"mean_charges_e": {"Sc": 1.27, "Ge": -2.2, "S": -1.8}, "charges_of_unlike_sites_e": {"Sc1": 1.36, "Sc2": 1.21, "Sc3": 1.45, "Sc4": 1.41, "Sc5": 1.31, "Sc6": 0.86, "S1": -1.92, "S2": -1.8, "S3": -1.69}, "mean_basin_volumes_Å3": {"Sc": 14.8, "Ge": 30.9, "S": 26.2}}, "structure": {"cell": {"a": 10.771, "b": 3.703, "c": 10.972, "beta": 114.98}, "sites": [["Sc", "2e", 0.0428, 0.25, 0.4069], ["Sc", "2e", 0.2564, 0.25, 0.7676], ["Sc", "2e", 0.4133, 0.25, 0.5754], ["Sc", "2e", 0.4536, 0.25, 0.1286], ["Sc", "2e", 0.7768, 0.25, 0.719], ["Sc", "2e", 0.9078, 0.25, 0.0626], ["Ge", "2e", 0.7779, 0.25, 0.4327], ["S", "2e", 0.0268, 0.25, 0.7686], ["S", "2e", 0.4039, 0.25, 0.3386], ["S", "2e", 0.6576, 0.25, 0.0499]], "relaxed_in": "r²SCAN", "starting_structure": "a calculated one from the Alexandria database"}, "ground_state": {"method": "r²SCAN", "program": "our DFT code", "energy_above_hull_meV_per_atom": 57, "magnetic_order": "none"}, "run_times": {"this_property": ["Our DFT code, r²SCAN single point with Bader charges (20 atoms, 216 k-points): 32 s on 16 vCPUs (AMD EPYC)."]}}